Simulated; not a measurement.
{"defect": "a dangling bond on Si, backed by one Ge, one O and one Si", "passivant": "As in place of the Si", "place": "0.6 Å into the Si₀.₅Ge₀.₅ from interface 1, the upper (001) face of Si₀.₅Ge₀.₅ under SiO₂", "stack": "HfO₂/SiO₂ on Si₀.₅Ge₀.₅(001)", "series": ["one dangling bond's passivants (at H102, a dangling bond on Si, backed by one Ge, one O and one Si) in a stack of HfO₂/SiO₂ on Si₀.₅Ge₀.₅(001), by the passivant", "As in place of the X (X is the site's own atom), at the dangling bond that H102 leaves in a stack of HfO₂/SiO₂ on Si(001), and in stacks of the same bonding, by the channel's share of Ge"], "model": "The clean cell has 289 atoms and is 10.9 × 10.9 Å in the plane. It repeats 16 Å of Si₀.₅Ge₀.₅, 6 Å of amorphous SiO₂, 10 Å of amorphous HfO₂ and 6 Å of amorphous SiO₂, with no vacuum. The cell is a periodic stack of 16 Å of Si₀.₅Ge₀.₅(001), at Si's r²SCAN lattice in the plane, and 10 Å of amorphous HfO₂, of about 9.5 g/cm³, with 6 Å of amorphous SiO₂ between them on each side. The alloy is ordered, and its outermost plane on each face is all Si. The channel's two faces have 24 Si–O and 4 Si–H bonds, and 2 Si–Si between their own atoms. The film has just enough oxygen to close every shell. The learned potentials NEP89 and PET-MAD melted the film and cooled it over about 160 ps, with restraints that kept the faces' chosen bonds, the layers and a small dipole, and kept it from crystallising. It was chosen from several such quenches for a clean gap and a weak field in the channel, in r²SCAN, as HfO₂/SiO₂ on Si(001), whose elements were then changed. r²SCAN made and undid 12 defects in it, to let it settle, and relaxed its atoms and its period. A real interface has many local structures, and this is only one model.", "method": "Plane-wave PAW DFT in our DFT code, with waves that fade out about a cutoff of 510 eV and end at 561, the one k-point (¼, ¼, ¼) and 0.01 eV of Gaussian smearing. The meta-GGA r²SCAN and the screened hybrid HSE06 each relaxed all the atoms, at a fixed lattice. The learned potential PET-MAD, which knows no charge, relaxed 12 starts of the bare defect and 16 with the passivant, and proposed their forms. Rough neutral single points, and then the relaxed states' orbitals, suggested which charges could be stable with the Fermi level between about -1.6 and 2.5 eV on HSE06's scale below. No charge past ±4 was tried, nor past ±2 in a cell that differs from the clean one only by an O atom or an added H. r²SCAN relaxed the likeliest forms, and any that were built by rule, with the charge +1, 0 or −1 when bare and 0, −1 or −2 with the passivant. HSE06 relaxed the lowest of them, and further starts. Each charge's lowest state was then solved again with a free spin and a search for lower electronic states. A charge counts only if it stays at the defect, and its periodic images are removed by this study's own solution of Komsa and Pasquarello's model for layered dielectrics. The single points are only of the charges that HSE06 holds. So small a cell can't show a shallow level. A layer's band edges are calculated apart, in the same functional on a k-mesh, and lined up by the potential at its inner atoms. They are the bulk material's, and lack a thin layer's confinement, though a monolayer's are those of the lone sheet. A crystal's have r²SCAN's shift from spin–orbit coupling, which nothing else has, and a glass's lie in the tails of its bands. No energy has vibrations or temperature.", "known_errors": "Against 10 measured activation energies of H₂'s reaction with dangling bonds and of the H's loss, with zero-point terms, HSE06 was 0.35 eV off on average (16% of their size). That missed our marks, but beat predicting no change between like cases. The others' mean misses were: HISS 0.36 eV (17%), r²SCAN 0.39 eV (18%). At the Si and Ge of a channel, its barriers counted from H₂ in the gas were on average 0.33 eV too low (21%), and its energies to free an H atom 0.48 eV too high (18%). Some of the measured barriers count from H₂ dissolved in the oxide, which could move that first error by 0.1 eV (6%) either way. Those are all in Si, SiGe, SiC or SiO₂, and no other material's, passivant's or step's energy was checked. r²SCAN's anharmonic X–H stretches were on average 2.6% from 12 measured ones, some of them on free surfaces. That failed our check, as it did no better between like cases than predicting no change. Against 10 measured levels of dangling bonds at Si and SiC under SiO₂, HSE06 was 0.58 eV off on average (28% of the gap). That failed our check, as it did no better between like cases than predicting no change. On Si its +1/0 levels were on average 0.31 eV too low (28%), and its 0/−1 levels 0.13 eV too high (12%). On SiC those of a C adatom over a second-layer C, which may not be the measured centre, were 2.01 eV too high (62%). Against 46 measured levels of main-group defects in bulk crystals, placed in the middle of such stacks' channels, HSE06 gave a value for 43, and was 0.13 eV off on average (7% of the gap). That missed our marks, but beat predicting no change between like cases. Against 24 measured levels of transition metals placed likewise, HSE06 was 0.18 eV off on average (13% of the gap). That passed our check. Against 9 measured levels in insulators, which are less surely assigned, HSE06 gave a value for 7, and was 0.54 eV off on average (8% of the insulator's calculated gap), mostly too low. That missed our marks, but beat predicting no change between like cases. Against 36 measured valence offsets at insulators, HSE06 was 0.73 eV off on average (36% of their size), mostly too low. That missed our marks, but beat predicting no change between like cases. HSE06's isotropic hyperfine couplings were a median of 22% from 9 measured ones. That missed our marks, but beat predicting no change between like cases. This stack's HSE06 barrier for holes from amorphous HfO₂ into amorphous SiO₂, as a mean over its interfaces, is 0.54 eV (53%) under the median of 2 laboratories' measurements. This stack's HSE06 barrier for electrons from Si₀.₅Ge₀.₅ into amorphous SiO₂, as a mean over its interfaces, is 0.75 eV (24%) under one laboratory's measurement. A 4×4 k-mesh moved r²SCAN's formation energies of seven defects by up to 0.03 eV (about 1%) in a stack on Si that is 12 Å wide, and a Si vacancy's by 0.18 eV (about 5%) in one of 11 Å. The search for forms had one round unless the method says two, and it can miss a lower one, above all in a glass. After one round, a harder search put some charge over 0.1 eV lower in r²SCAN in 18 of 70 random defects, by 0.55 eV on average (19% of those formation energies) and up to 1.3. After two, a third round did so in 8 of 50 others, by 0.47 eV on average (23% of those formation energies) and up to 1.0. A state with fewer than two unpaired electrons had our DFT code's light search for lower electronic states, and its standard one lowered none of 180 such states. In 139 defects, VASP's r²SCAN levels on the same structures differed by 0.02 eV on average (0.8% of the first layer's HSE06 gap). In 73 cases drawn at random, a wider search from another seed found a passivated form over 0.1 eV lower in r²SCAN for 21, by up to 3.44 eV (74% of its binding energy). In 69 cases, VASP's r²SCAN binding energy on the same structures differed by 0.03 eV on average (0.5%).", "notes": ["At a level outside the gap of Si₀.₅Ge₀.₅, one of the two charges would in time give its carrier to those bands. It stays at the defect here, since this thin cell's gap is wider or its own atoms hold it."], "conventions": "Edges, levels and orbitals count from each functional's own valence edge of Si₀.₅Ge₀.₅, where that layer comes nearest to the bare defect. A built-in field makes that edge vary with depth, which moves any energy that changes the charge. A binding energy is what it takes to remove the passivant, and a reaction energy is negative where passivation gives energy off. A solid element has its r²SCAN structure, with rVV10 for As, a dense k-mesh, and no spin unless it's Cr, Mn, Fe, Co or Ni. An energy at an edge or at mid-gap has the Fermi level there in Si₀.₅Ge₀.₅, and each defect in its lowest held charge. Atoms keep their numbers in the clean stack, added ones follow those, and z runs across the layers. Each near atom is at its periodic image nearest the defect, so a bond may cross the cell's edge. An IAO charge is an atom's charge in our DFT code's intrinsic atomic orbitals.", "band_edges_eV": {"HSE06": {"Si₀.₅Ge₀.₅": {"valence": 0.0}, "amorphous SiO₂": {"valence": -4.49, "conduction": 2.98}, "amorphous HfO₂": {"valence": -3.71, "conduction": 1.85}}, "HISS": {"Si₀.₅Ge₀.₅": {"valence": 0.0, "conduction": 0.98}, "amorphous SiO₂": {"valence": -5.02, "conduction": 3.52}, "amorphous HfO₂": {"valence": -4.18, "conduction": 2.18}}, "TASK": {"Si₀.₅Ge₀.₅": {"valence": 0.0, "conduction": 0.72}, "amorphous SiO₂": {"valence": -4.26, "conduction": 4.24}, "amorphous HfO₂": {"valence": -3.42, "conduction": 1.9}}, "r²SCAN": {"Si₀.₅Ge₀.₅": {"valence": 0.0, "conduction": 0.42}, "amorphous SiO₂": {"valence": -3.86, "conduction": 2.5}, "amorphous HfO₂": {"valence": -3.15, "conduction": 1.29}}, "G₀W₀ from HSE06, in the bulk crystal, on HSE06's scale, with no like correction to the defect's levels": {"known_error": "G₀W₀'s edges aren't shown to be better than the hybrids'. It has no vertex terms or vibrations, its gap of Si is 1.41 eV, or 26% over the 1.12 measured at room temperature, and a start from r²SCAN made seven crystals' gaps 6 to 15% narrower.", "Si₀.₅Ge₀.₅": {"valence": -0.55, "conduction": 0.43}}}, "reaction_energy_at_mid-gap_eV": {"exchanging atoms with grey As and Si": {"HSE06": -0.05, "HISS": -0.05, "r²SCAN": 0.01}}, "effect on the gap of Si₀.₅Ge₀.₅": {"bare, it is neutral across the gap; with the passivant, it is neutral across the gap": ["HSE06", "r²SCAN"], "bare, it has a deep level in the gap; with the passivant, it is neutral across the gap": ["HISS"], "bare, it is neutral across the gap; with the passivant, it has a deep level in the gap": ["TASK"]}, "lowest_held_charges_as_the_Fermi_level_rises_through_that_gap": {"bare": {"HSE06": ["0"], "HISS": ["+1", "0"], "TASK": ["0"], "r²SCAN": ["0"]}, "passivated": {"HSE06": ["0"], "HISS": ["0"], "r²SCAN": ["0"]}}, "charge_transition_levels_eV": {"bare": {"+1/0": {"HSE06": -0.01, "HISS": 0.05, "TASK": -0.22, "r²SCAN": -0.26}, "0/−1": {"HSE06": 0.83, "HISS": 1.13, "TASK": 0.8, "r²SCAN": 0.6}}, "passivated": {"0/−1, which are never the lowest together in HSE06": {"HSE06": 1.01, "HISS": 1.39, "TASK": 0.46, "r²SCAN": 0.64}}}, "agreement_of_the_functionals": {"all_give_the_reaction_with_the_elements_one_sign": false}, "bare_at_mid-gap_in_HSE06": [{"charge": "0", "net_spin_moment_mu_B": 1, "atoms": [{"atom": "Si91", "bonds_angstrom": {"O97": 1.661, "Si88": 2.328, "Ge81": 2.351}, "bond_angles_degrees": [107.2, 107.5, 112.0], "iao_charge": 0.54, "iao_charge_in_the_clean_stack": 0.69}], "largest_move_of_a_host_atom_angstrom": {"within 5 Å": 0.07, "beyond": 0.04}, "hirshfeld_spins": {"Si91": 0.55}, "hyperfine_couplings_MHz": [{"atom": "Si91", "isotope": "Si-29", "isotropic": -494.7, "principal_values": [-626.2, -430.6, -427.4]}, {"atom": "Si88", "isotope": "Si-29", "isotropic": -34.6, "principal_values": [-48.7, -28.5, -26.6]}, {"atom": "O97", "isotope": "O-17", "isotropic": -26.0, "principal_values": [-39.0, -19.9, -19.2]}, {"atom": "Si80", "isotope": "Si-29", "isotropic": -27.0, "principal_values": [-33.9, -24.4, -22.8]}], "localised_orbitals": [{"eV": -0.42, "spin": "up", "filling": 1.0, "largest_shares": {"Si91": 0.37, "Ge81": 0.08, "Si88": 0.07}}], "included_correction_for_periodic_images_eV": 0.0}], "passivated_in_HSE06": [{"charge": "0", "net_spin_moment_mu_B": 0, "atoms": [{"atom": "As290", "bonds_angstrom": {"O97": 1.83, "Si88": 2.393, "Ge81": 2.429}, "bond_angles_degrees": [98.4, 99.1, 104.2], "iao_charge": 0.39}], "new_bonds_angstrom": {"Ge81–As290": 2.43, "Si88–As290": 2.39, "O97–As290": 1.83}, "largest_move_of_a_host_atom_angstrom": {"within 5 Å": 0.05, "beyond": 0.01}, "included_correction_for_periodic_images_eV": 0.0, "near_atoms_angstrom": {"As290": [0.0, 0.0, 0.0], "O97": [-1.26, -1.26, 0.42], "Si88": [-1.35, 1.39, -1.4], "Ge81": [1.34, -1.3, -1.56], "O129": [-0.98, 0.52, 2.79], "O272": [0.92, -1.41, 2.83], "Si94": [-2.35, -2.38, -0.06], "Si217": [-0.53, -0.9, 3.42], "Si96": [-2.79, 2.43, 0.21], "O101": [2.9, -2.07, 1.16], "Si90": [2.45, -2.86, -0.19], "O107": [-2.09, 2.66, 1.68], "Si175": [2.11, 2.96], "Si80": [-2.76, 0.07, -2.74], "Si76": [2.8, 0.14, -2.73], "Si75": [-0.01, 2.8, -2.75], "Ge73": [-0.05, -2.75, -2.85]}}, {"charge": "−1", "net_spin_moment_mu_B": 1, "atoms": [{"atom": "As290", "bonds_angstrom": {"Si88": 2.356, "Ge81": 2.41}, "bond_angles_degrees": [103.6], "iao_charge": -0.03}], "new_bonds_angstrom": {"Ge81–As290": 2.41, "Si88–As290": 2.36, "O97–Si217": 1.8}, "largest_move_of_a_host_atom_angstrom": {"within 5 Å": 0.84, "beyond": 0.5}, "hirshfeld_spins": {"As290": 0.65}, "hyperfine_couplings_MHz": [{"atom": "As290", "isotope": "As-75", "isotropic": 13.6, "principal_values": [-226.2, -222.9, 489.9]}, {"atom": "Si75", "isotope": "Si-29", "isotropic": -62.0, "principal_values": [-68.8, -59.6, -57.6]}, {"atom": "Si76", "isotope": "Si-29", "isotropic": -57.8, "principal_values": [-63.8, -55.5, -54.1]}, {"atom": "O97", "isotope": "O-17", "isotropic": -24.6, "principal_values": [-34.0, -20.0, -19.9]}], "localised_orbitals": [{"eV": -0.73, "spin": "up", "filling": 1.0, "share_on_the_near_atoms": 0.59, "largest_shares": {"As290": 0.35}}, {"eV": 0.98, "spin": "down", "filling": 0.0, "share_on_the_near_atoms": 0.7, "largest_shares": {"As290": 0.44}}], "included_correction_for_periodic_images_eV": -0.04}, {"charge": "−2", "net_spin_moment_mu_B": 0, "atoms": [{"atom": "As290", "bonds_angstrom": {"Si88": 2.308, "Ge81": 2.38}, "bond_angles_degrees": [102.2], "iao_charge": -0.39}], "new_bonds_angstrom": {"Ge81–As290": 2.38, "Si88–As290": 2.31, "O97–Si217": 1.76, "O190–Hf230": 2.7}, "largest_move_of_a_host_atom_angstrom": {"within 5 Å": 0.9, "beyond": 0.52}, "localised_orbitals": [{"eV": 0.57, "spin": "both", "filling": 1.0, "largest_shares": {"As290": 0.51}}], "included_correction_for_periodic_images_eV": -0.11}], "run_times": ["r²SCAN relaxation in our DFT code, 6 runs (288 to 289 atoms): 192 to 660 s each on 16 vCPUs (AMD EPYC, Intel Xeon).", "search of the defect's forms with the learned potential PET-MAD, 2 runs (288 atoms): 262 to 291 s each on 16 vCPUs (AMD EPYC).", "r²SCAN single point with a search for lower states in our DFT code, 4 runs (288 to 289 atoms): 232 to 658 s each on 32 vCPUs (AMD EPYC, Intel Xeon).", "r²SCAN rough single points on the proposed forms in our DFT code, 3 runs (288 atoms): 85 to 286 s each on 16 vCPUs (Intel Xeon).", "r²SCAN relaxation in our DFT code, 2 runs (288 atoms): 285 to 809 s each on 32 vCPUs (AMD EPYC, Intel Xeon).", "HSE06 relaxation in our DFT code, 4 runs (288 to 289 atoms): 28 to 46 s each on one H200.", "HSE06 single point with a search for lower states in our DFT code, 4 runs (288 to 289 atoms): 79 to 83 s each on one H200.", "HISS single point with a search for lower states in our DFT code, 4 runs (288 to 289 atoms): 82 to 107 s each on one H200.", "TASK single point with a search for lower states in our DFT code, 4 runs (288 to 289 atoms): 223 to 1,350 s each on 32 vCPUs (AMD EPYC, Intel Xeon).", "r²SCAN relaxation in our DFT code, 7 runs (288 to 289 atoms): 15 to 38 s each on one H100.", "r²SCAN single point with a search for lower states in our DFT code, 3 runs (288 atoms): 22 to 25 s each on one H100.", "HSE06 relaxation in our DFT code, 3 runs (288 atoms): 29 to 48 s each on one H100.", "HSE06 single point with a search for lower states in our DFT code, 3 runs (288 atoms): 75 to 94 s each on one H100.", "HISS single point with a search for lower states in our DFT code, 3 runs (288 atoms): 99 to 115 s each on one H100.", "TASK single point with a search for lower states in our DFT code, 3 runs (288 atoms): 22 to 23 s each on one H100."]}